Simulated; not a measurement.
{"formula": "CaAl2Sn2", "space_group": "P-3m1", "property": "orbital make-up of the electronic states", "method": {"name": "r²SCAN, with Löwdin's projections of the states", "program": "our DFT code", "known_error": "In our tests on 61 crystals, our DFT code and VASP agreed within 0.05 eV on a centre and 1 point on a share nine times in ten, but another choice of orbitals often changes a share by 10 to 60% of itself, and typically moves a centre by 0.1 eV, or by 0.3 for an early metal's d and 0.7 for a metal's p."}, "notes": ["Our DFT code projects the states on free atoms' orbitals, made orthogonal by Löwdin's method, and our own script averages over energy, so counts and shares are approximate.", "A shell's centre is the mean energy of the middle 80% of its filled states, over all its element's atoms, and its marks are the means around their 10% and 90% points. Its count includes its share of the bonds, so a formally empty shell has one too.", "Energies are from the Fermi level, and states are counted down to −17 eV. A shell may have gaps between its marks, so its centre is a mean and needn't be a level. Weight in a distant band can pull a mark far out, and the centre too.", "Densities of states are of both spins, and are converged to about 5%, except beside narrow peaks and in dips. Those at the Fermi level are averaged over about 0.1 eV, so beside a steep edge they take in its tail.", "The rest of the states lies in shells that aren't named, such as most elements' outer s, or in no orbital, as between the atoms. Most metals' empty p shells aren't projected on, so their neighbours' counts and shares take in part of that weight.", "The empty d shell of Ca is projected on for the shares, and not for the counts.", "The d shell of Ca is wide enough to take in part of the neighbours' states, so its weight at the Fermi level can be too high.", "These states are calculated without spin–orbit coupling, which would split Sn 5p."], "values": {"filled_shells": {"Al 3p": {"electrons_per_atom": 1.9, "centre_eV": -4.16, "lower_mark_eV": -8.8, "upper_mark_eV": -1.4}, "Sn 5s": {"electrons_per_atom": 1.4, "centre_eV": -7.76, "lower_mark_eV": -9.7, "upper_mark_eV": -3.7}, "Sn 5p": {"electrons_per_atom": 3.4, "centre_eV": -2.73, "lower_mark_eV": -5.5, "upper_mark_eV": -1.0}}, "states_at_the_fermi_level_per_eV_per_atom": 0.14, "mean_states_per_eV_per_atom_in_ranges_from_the_fermi_level": {"−1.5 to 0 eV": 0.32, "−0.3 to 0 eV": 0.11, "0 to 0.3 eV": 0.15, "0 to 1.5 eV": 0.35}, "shares_at_the_fermi_level_percent": {"Sn 5p": 36, "Al 3p": 17, "Ca 3d": 15, "Sn 5s": 5, "the rest": 27}, "states_at_the_fermi_level_per_eV_per_atom_of_its_element": {"Ca 3d": 0.1, "Al 3p": 0.061, "Sn 5s": 0.018, "Sn 5p": 0.13}}, "structure": {"cell": {"a": 4.477, "c": 7.574}, "sites": [["Ca", "1a", 0, 0, 0], ["Al", "2d", "1/3", "2/3", 0.3729], ["Sn", "2d", "1/3", "2/3", 0.7453]], "relaxed_in": "r²SCAN", "starting_structure": "a calculated one from the Alexandria database"}, "ground_state": {"method": "r²SCAN", "program": "our DFT code", "energy_above_hull_meV_per_atom": 49, "magnetic_order": "none"}, "notes_on_the_results": {"notes": ["Within 1.5 eV of the Fermi level the density of states, per eV and atom and averaged over about 0.1 eV, is highest (0.75) at −1.40 eV. Within 1.5 eV of the Fermi level it is lowest (0.10) at −0.20 eV."]}, "run_times": {"this_property": ["Our DFT code, r²SCAN single point with density of states, 2 runs (5 atoms, 405 k-points, 2,601-point k-mesh for the density of states): 22 to 23 s each on 4 vCPUs (AMD EPYC).", "Of these, the runs added for the analysis of the shells (methods run: r²SCAN) used 92 vCPU-seconds.", "Of these, the runs added for the analysis of the Fermi level (methods run: r²SCAN) used 88 vCPU-seconds.", "A calculation may also rest on runs that weren't added for it."]}}